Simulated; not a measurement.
{"formula": "BaPd4In4", "space_group": "I4/m", "property": "plasma frequency and Fermi velocity", "method": {"name": "r²SCAN", "program": "The DFT code and BoltzTraP2 26.3.1", "known_error": "In our tests on 28 metals, its plasma frequencies missed the measured ones by 13% in the median and were mostly too high, most of all in the magnets Fe and FeSn, at 1.7 and 2.6 times the measured."}, "notes": ["BoltzTraP2 interpolated the bands from 1076 irreducible k-points. The sums over the Fermi surface are at 300 K, without spin–orbit coupling. The plasma frequency is Drude's, unscreened. All electrons are taken to have one mean free path λ, which isn't calculated. Correlations that make electrons heavier are left out."], "values": {"plasma_frequency_eV": 4.53, "rms_fermi_velocity_1e5_m_per_s": 7.14, "resistivity_times_mean_free_path_1e-16_ohm_m2": 18.9, "lowest_plasma_frequency_eV": 3.75, "highest_plasma_frequency_eV": 5.77, "resistivity_times_mean_free_path_along_best_axis_1e-16_ohm_m2": 12.3, "resistivity_times_mean_free_path_along_worst_axis_1e-16_ohm_m2": 25.9}, "structure": {"cell": {"a": 9.294, "c": 5.016}, "sites": [["Ba", "2a", 0, 0, 0], ["Pd", "8h", 0.1823, 0.3165, 0], ["In", "8h", 0.1235, 0.6067, 0]], "relaxed_in": "r²SCAN", "starting_structure": "a calculated one from the Alexandria database"}, "ground_state": {"method": "r²SCAN", "program": "dft", "energy_above_hull_meV_per_atom": 101, "magnetic_order": "none"}, "notes_on_the_results": {"notes": ["The plasma frequency is 3.75 eV in the ab plane and 5.77 along c, with a root mean square of 4.53. On their own k-mesh, these sums have 0.37 states per eV and atom at the Fermi level.", "The resistivity times λ is 25.9 × 10⁻¹⁶ Ω m² in the ab plane and 12.3 along c, with a harmonic mean of 18.9.", "The remaining notes are on the crystal's structure and ground state.", "The crystal's relaxation began in space group P4_2/n with 18 atoms in the primitive cell, and ended within 0.03 Å of the higher symmetry of space group I4/m."]}, "run_times": {"this_property": ["r²SCAN single point with band energies (9 atoms, 256 k-points, bands at 56 k-points): 23 s on 4 vCPUs (Intel Xeon).", "r²SCAN single point with band energies, 6 runs (9 atoms, 256 k-points): from 16 s (bands at 352 k-points) to 73 s (bands at 1,076 k-points) on 16 vCPUs (Intel Xeon), summing to 3.1 min.", "BoltzTraP2, band interpolation and Boltzmann transport, 4 runs (9 atoms, 5 bands): from 6 s (56 irreducible k-points) to 12 s (1,076 irreducible k-points) on 4 vCPUs (AMD EPYC), summing to 31 s.", "Together these used 53 vCPU-minutes."]}}